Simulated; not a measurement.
{"material": "amorphous C₈₈H₁₂ at 3.036 g/cm³", "nominal_atomic_percent": {"C": 88.0, "H": 12.0}, "how_its_cells_were_made": "Learned potentials (NEPs) cooled 6 melts of about 108 atoms (starting temperature 4000 K) at 8.8 K/ps, at the stated density. Of several coolings of each, the amorphous one of lowest energy was annealed by the learned potential PET-MAD. The amorphous ones were 3 from NEP89. VASP, in r²SCAN+rVV10 without spin, then relaxed each glass's atoms at 0 K. Springs hindered gas molecules from forming while it was hot. The density is an input. So fast a quench leaves far more dangling bonds than a real film has, and the composition may really crystallise or unmix.", "cell": "Number 3 of 3. One cell's values scatter about the glass's.", "atoms_in_the_cell": {"C": 98, "H": 14}, "structure": {"method": "A learned potential's quench, last relaxed in r²SCAN+rVV10 by our DFT code.", "cubic_cell_side_angstrom": 8.669, "positions_angstrom": {"C": [[0.67, 2.87, 2.06], [1.18, 5.27, 6.63], [7.36, 8.31, 2.47], [3.6, 2.02, 7.05], [3.26, 4.2, 3.06], [2.12, 4.21, 6.45], [2.3, 2.12, 4.0], [8.63, 1.68, 4.24], [5.33, 3.69, 1.74], [2.52, 1.15, 5.1], [7.73, 4.88, 4.24], [1.38, 1.33, 0.23], [1.12, 0.23, 1.24], [3.21, 3.06, 3.94], [2.06, 7.5, 5.84], [5.33, 1.36, 2.96], [1.15, 6.34, 5.56], [7.55, 7.73, 1.05], [3.25, 7.84, 3.27], [5.43, 4.04, 4.19], [8.05, 7.31, 3.45], [3.75, 5.58, 5.12], [5.73, 6.87, 6.86], [7.4, 5.44, 1.86], [0.2, 0.46, 5.15], [3.99, 0.67, 5.15], [5.0, 4.93, 8.63], [7.68, 8.44, 7.34], [4.84, 5.94, 2.5], [4.22, 0.7, 6.68], [7.11, 3.75, 0.05], [0.39, 2.36, 0.66], [2.58, 6.41, 1.39], [1.47, 3.03, 6.46], [0.54, 7.6, 0.84], [1.37, 0.83, 7.39], [1.63, 8.63, 4.92], [2.01, 8.1, 7.3], [1.74, 8.16, 3.49], [1.07, 1.88, 3.15], [7.36, 2.34, 4.34], [8.38, 7.2, 7.25], [0.53, 4.58, 3.89], [7.22, 5.99, 3.32], [6.37, 8.24, 6.55], [0.07, 3.17, 6.43], [0.25, 5.26, 1.57], [2.2, 1.78, 6.53], [6.16, 5.79, 5.92], [4.11, 7.97, 4.55], [8.08, 4.65, 8.08], [7.57, 5.49, 5.66], [8.61, 0.8, 6.74], [5.37, 6.17, 0.99], [8.43, 4.6, 6.64], [0.89, 6.95, 3.21], [2.69, 5.49, 0.09], [2.74, 1.83, 0.64], [3.52, 4.56, 6.42], [5.63, 0.71, 7.11], [6.88, 3.64, 4.18], [5.64, 3.21, 6.87], [3.55, 8.19, 7.55], [3.79, 2.05, 8.54], [0.59, 4.15, 2.46], [1.07, 6.53, 1.79], [5.02, 1.64, 4.45], [6.42, 1.96, 6.54], [3.87, 5.49, 7.75], [0.39, 5.08, 0.14], [6.81, 6.45, 1.01], [5.84, 0.73, 8.56], [0.99, 7.22, 8.06], [3.42, 6.44, 2.71], [5.87, 3.96, 7.98], [7.95, 7.92, 4.84], [1.38, 5.81, 4.13], [6.39, 1.44, 5.06], [5.84, 8.6, 2.8], [7.91, 2.1, 7.02], [4.2, 6.92, 7.01], [5.1, 1.65, 0.52], [1.4, 5.79, 8.06], [5.76, 6.36, 3.67], [1.3, 0.53, 2.54], [6.79, 4.04, 1.52], [4.3, 3.23, 6.27], [5.56, 7.82, 4.08], [3.54, 6.97, 5.61], [4.72, 4.45, 2.78], [8.39, 6.79, 5.79], [5.23, 2.18, 1.86], [5.26, 5.42, 4.82], [6.57, 8.49, 5.09], [4.47, 3.0, 4.75], [8.0, 2.58, 8.5], [7.18, 0.12, 0.08], [2.88, 5.47, 3.8]], "H": [[3.79, 8.43, 8.58], [3.59, 8.59, 2.57], [7.77, 0.92, 0.48], [2.64, 4.43, 0.38], [7.79, 6.48, 7.78], [6.16, 6.61, 7.84], [5.29, 8.18, 1.96], [2.93, 1.76, 1.7], [7.3, 3.31, 2.13], [2.8, 7.4, 1.0], [7.85, 0.61, 2.52], [0.87, 3.78, 4.51], [2.72, 4.08, 2.14], [4.81, 7.01, 0.6]]}}, "density": {"method": "It's an input.", "g_per_cm3": 3.04}, "pressure": {"method": "The static pressure at that density, in r²SCAN+rVV10 by our DFT code.", "known_error": "It was within 1.5 GPa of VASP's in 19 films. It depends on the quench, and isn't a prediction of a deposited film's stress.", "caution": "Some of these results are doubtful; see the notes after them.", "gpa": 11.3, "notes_on_the_results": {"caution": ["At this density the quenched network is strongly compressed, so the values below aren't those of a film that is free of stress."]}}, "thermal_conductivity": {"method": "Calculated by the harmonic theory of Allen and Feldman, in r²SCAN+rVV10 without spin, by our plane-wave PAW DFT code. That relaxed the cell's atoms again at its volume, to 0.003 eV/Å, and found its force constants by perturbation theory, at 500 eV and the k-point (¼, ¼, ¼). They were interpolated to 4×4×4 wavevectors. The long-ranged forces of the Born charges are left out in this cell, where the filled and empty levels at that k-point, which may be a defect's, lie within 0.5 eV, and the levels there are smeared by 0.05 eV. A mode's diffusivity sums its couplings to the others by the heat flux, and we gave that sum's delta function a Gaussian's standard deviation of 3 meV, which is four spacings of the lower half of the modes. The modes have Bose–Einstein statistics, and the structure is frozen at every temperature. Anharmonicity, the long free paths of sound waves, any electrons' heat and a film's interfaces are left out.", "known_error": "It failed its check, and can read far too low. For 17 films of silicon nitride, silicon and carbon at room temperature, it gave a median 0.7 of the measured value, and 0.4 to 1.0 for eight in ten. It told them apart no better than one constant does. Hydrogenated silicon came out at a third of the measured value, and a bulk diamond-like carbon at under a tenth. Three carbon films read 0.8 to 1.5 at room temperature, and 0.4 to 0.9 at 100 K.", "cautions": ["Some of these results are doubtful; see the notes after them."], "at_300_k_w_per_m_k": 2.35, "along_x_y_and_z_at_300_k_w_per_m_k": [2.57, 2.31, 2.17], "by_temperature_w_per_m_k": {"100 K": 0.456, "150 K": 0.919, "200 K": 1.42, "250 K": 1.91, "300 K": 2.35, "400 K": 3.03, "500 K": 3.5, "600 K": 3.83}, "notes_on_the_results": {"cautions": ["In this cell, halving or doubling the Gaussian changes the value at 300 K by 16%.", "In this cell, halving or doubling the Gaussian changes the value at 100 K by 50%."]}}, "notes_on_the_results": {"remarks": ["3 of the 6 melts ended with crystallites or stacked layers, and are left out."]}, "run_times": ["r²SCAN+rVV10 relaxation, perturbation theory and Allen–Feldman sums in our DFT code (112 atoms): 364 s on 16 vCPUs (AMD EPYC)."]}